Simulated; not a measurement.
{"formula": "CaZrAl4", "space_group": "F-43m", "property": "Bader charges", "method": {"name": "r²SCAN, with Bader's analysis of the density", "program": "our DFT code", "known_error": "In our tests on over 100 crystals, our DFT code's and VASP's mean charges of an element differed by 0.01 e in the median, and by about 0.3 e at most, in perchlorates, where our DFT code's match a calculation with all the electrons."}, "notes": ["A Bader charge is not an oxidation state: in a salt it's usually smaller, and in an alloy it also counts how the atoms share the space.", "Our own script averages the atoms' charges, and gives any maximum of the density on a bond between two like atoms of a non-metal or metalloid to those atoms.", "Electrons between the atoms, as in an electride, count as an atom's unless the density has a maximum there."], "structure": {"cell": {"a": 7.706}, "sites": [["Ca", "4a", 0, 0, 0], ["Zr", "4c", 0.25, 0.25, 0.25], ["Al", "16e", 0.6245, 0.6245, 0.6245]], "relaxed_in": "r²SCAN", "starting_structure": "a calculated one from the Alexandria database"}, "values": {"mean_charges_e": {"Ca": 1.23, "Zr": 1.05, "Al": -0.57}, "mean_basin_volumes_Å3": {"Ca": 13.1, "Zr": 19.2, "Al": 20.5}}, "ground_state": {"method": "r²SCAN", "program": "our DFT code", "energy_above_hull_meV_per_atom": 94, "magnetic_order": "none"}, "run_times": {"this_property": ["Our DFT code, r²SCAN single point with Bader charges (6 atoms, 9×9×9 k-mesh): 9 s on 4 vCPUs (AMD EPYC)."]}}